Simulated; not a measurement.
{"formula": "Sc2Pt4Si3", "space_group": "Cmce", "property": "orbital make-up of the electronic states", "method": {"name": "r²SCAN, with Löwdin's projections of the states", "program": "our DFT code", "known_error": "In our tests on 61 crystals, our DFT code and VASP agreed within 0.05 eV on a centre and 1 point on a share nine times in ten, but another choice of orbitals often changes a share by 10 to 60% of itself, and typically moves a centre by 0.1 eV, or by 0.3 for an early metal's d and 0.7 for a metal's p."}, "notes": ["Our DFT code projects the states on free atoms' orbitals, made orthogonal by Löwdin's method, and our own script averages over energy, so counts and shares are approximate.", "A shell's centre is the mean energy of the middle 80% of its filled states, over all its element's atoms, and its marks are the means around their 10% and 90% points. Its count includes its share of the bonds, so a formally empty shell has one too.", "Energies are from the Fermi level, and states are counted down to −12 eV, or −17 for Sc 3d and Si 3p. A shell may have gaps between its marks, so its centre is a mean and needn't be a level. Weight in a distant band can pull a mark far out, and the centre too.", "Densities of states are of both spins, and are converged to about 5%, except beside narrow peaks and in dips. Those at the Fermi level are averaged over about 0.1 eV, so beside a steep edge they take in its tail.", "The rest of the states lies in shells that aren't named, such as most elements' outer s, or in no orbital, as between the atoms. Most metals' empty p shells aren't projected on, so their neighbours' counts and shares take in part of that weight.", "The d shell of Sc is wide enough to take in part of the neighbours' states, so its weight in the filled states and at the Fermi level can be too high.", "These states are calculated without spin–orbit coupling, which would split Pt 5d."], "values": {"filled_shells": {"Sc 3d": {"electrons_per_atom": 1.8, "centre_eV": -2.6, "lower_mark_eV": -6.8, "upper_mark_eV": -0.3}, "Pt 5d": {"electrons_per_atom": 8.9, "centre_eV": -4.52, "lower_mark_eV": -6.7, "upper_mark_eV": -2.4}, "Si 3p": {"electrons_per_atom": 3.0, "centre_eV": -4.77, "lower_mark_eV": -8.2, "upper_mark_eV": -0.9}}, "states_at_the_fermi_level_per_eV_per_atom": 0.31, "mean_states_per_eV_per_atom_in_ranges_from_the_fermi_level": {"−1.5 to 0 eV": 0.41, "−0.3 to 0 eV": 0.42, "0 to 0.3 eV": 0.35, "0 to 1.5 eV": 0.51}, "shares_at_the_fermi_level_percent": {"Sc 3d": 40, "Si 3p": 22, "Pt 5d": 20, "the rest": 18}, "states_at_the_fermi_level_per_eV_per_atom_of_its_element": {"Sc 3d": 0.55, "Pt 5d": 0.14, "Si 3p": 0.21}}, "structure": {"cell": {"a": 5.431, "b": 14.558, "c": 7.166}, "sites": [["Sc", "8f", 0, 0.1014, 0.3969], ["Pt", "8e", 0.25, 0.4368, 0.25], ["Pt", "8f", 0, 0.1797, 0.0253], ["Si", "4a", 0, 0, 0], ["Si", "8e", 0.25, 0.2649, 0.25]], "relaxed_in": "r²SCAN", "starting_structure": "a calculated one from the Alexandria database"}, "ground_state": {"method": "r²SCAN", "program": "our DFT code", "energy_above_hull_meV_per_atom": 74, "magnetic_order": "none"}, "notes_on_the_results": {"notes": ["Within 1.5 eV of the Fermi level the density of states, per eV and atom and averaged over about 0.1 eV, is highest (0.99) at +1.20 eV. Within 1.5 eV of the Fermi level it is lowest (0.28) at +0.05 eV."]}, "run_times": {"this_property": ["Our DFT code, r²SCAN single point with density of states (18 atoms, 245 k-points, 1,521-point k-mesh for the density of states): 99 s on 16 vCPUs (Intel Xeon)."]}}